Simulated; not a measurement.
{"formula": "ScRuZn4", "space_group": "F-43m", "property": "Bader charges", "method": {"name": "r²SCAN, with Bader's analysis of the density", "program": "our DFT code", "known_error": "In our tests on over 100 crystals, our DFT code's and VASP's mean charges of an element differed by 0.01 e in the median, and by about 0.3 e at most, in perchlorates, where our DFT code's match a calculation with all the electrons."}, "notes": ["A Bader charge is not an oxidation state: in a salt it's usually smaller, and in an alloy it also counts how the atoms share the space.", "Our own script averages the atoms' charges, and gives any maximum of the density on a bond between two like atoms of a non-metal or metalloid to those atoms.", "Electrons between the atoms, as in an electride, count as an atom's unless the density has a maximum there."], "structure": {"cell": {"a": 7.004}, "sites": [["Sc", "4a", 0, 0, 0], ["Ru", "4c", 0.25, 0.25, 0.25], ["Zn", "16e", 0.624, 0.624, 0.624]], "relaxed_in": "r²SCAN", "starting_structure": "a calculated one from the Alexandria database"}, "values": {"mean_charges_e": {"Sc": 1.56, "Ru": -0.83, "Zn": -0.18}, "mean_basin_volumes_Å3": {"Sc": 10.7, "Ru": 21.0, "Zn": 13.6}}, "ground_state": {"method": "r²SCAN", "program": "our DFT code", "energy_above_hull_meV_per_atom": 0, "magnetic_order": "none"}, "run_times": {"this_property": ["Our DFT code, r²SCAN single point with Bader charges (6 atoms, 1,024 k-points): 11 s on 4 vCPUs (AMD EPYC)."]}}